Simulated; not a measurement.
{"formula": "CaMg2N2", "space_group": "P-3m1", "property": "doping limits", "method": {"name": "r²SCAN supercells of the charged native defects, at one k-point, corrected for their size, and set against HSE06's band edges", "program": "VASP 6.6.1, with our DFT code for the band edges and the permittivity, and pydefect 0.10.1 for the correction", "known_error": "Where two crystals' limits differed by 0.75 eV or more, the one with the lower value had reached the higher measured carrier density in 26 of 26 p-type pairs, mostly against three oxides, and 36 of 47 n-type ones, and in wide gaps the limits can be too hopeful by 0.7 eV or more."}, "notes": ["The limits are from vacancies of Ca, Mg and N; interstitial Ca, Mg and N; the antisites N on Ca, N on Mg, Ca on N and Mg on N. Net charges are in brackets, with any spin. With its electrons paired, each is taken at its usual charges, or, if it has none, at growing charges of both signs, up to one that is too great for it, and beyond 4 only as far as its ions' full charges lead. Unpaired electrons are tried where one of those states has a level for them. A listed state needn't be the defect's stable one anywhere in the gap, and at a high charge may include carriers that the host traps beside it. The supercell has 90 atoms, and its images lie 10.6 Å apart. There, at one mean-value k-point, away from Γ, VASP relaxed 100 defect structures with PBEsol, and then, with r²SCAN, each defect's best at each charge that it held. A relaxation stops, often at its first step in the second functional, once it is predicted to gain under 4 meV more in the first or 8 meV in the second, and that gain is counted. One that runs out of steps may have up to 50 meV left. The size correction (after Kumagai and Oba) uses a static permittivity of 13 to 21 by axis.", "A limit is the Fermi level at which the first of these native defects costs nothing, and says nothing of whether a dopant dissolves or is shallow.", "The remaining notes are on the crystal's structure and ground state.", "The gap in r²SCAN is typically 20 to 30% too narrow, by our tests."], "structure": {"cell": {"a": 3.53, "c": 6.056}, "sites": [["Ca", "1a", 0, 0, 0], ["Mg", "2d", "1/3", "2/3", 0.3598], ["N", "2d", "1/3", "2/3", 0.7331]], "relaxed_in": "r²SCAN", "starting_structure": "a calculated one from the Materials Project"}, "values": {"host_band_gap_eV": 3.25, "p_type_limit_above_valence_band_eV": 0.21, "n_type_limit_below_conduction_band_eV": 0.28, "growth_for_these_limits": "the best for each doping"}, "ground_state": {"method": "r²SCAN", "program": "our DFT code", "energy_above_hull_meV_per_atom": 0, "magnetic_order": "none"}, "notes_on_the_results": {"notes": ["Aligned by the mean electrostatic potential, HSE06's valence-band top lies 0.53 eV below r²SCAN's, and its conduction-band bottom 0.04 eV below r²SCAN's, whose gap is 2.77 eV with the supercell's settings. The chemical potentials are bounded by the crystal's competing phases, calculated in our DFT code with r²SCAN at 0 K, and by N₂ at 1000 K and 1 bar, with free energies from CODATA and the NIST-JANAF tables. Any lower form of its own formula is ignored.", "p-type limit: 0.21 eV, counted from the valence-band top into the gap. With the Fermi level there, the N vacancy (2+, spin 1/2) costs nothing. This is in the growth that favours p-type doping most, with chemical potentials, counted from the elements at 0 K, of −1.14 eV for Ca, −0.85 eV for Mg and −1.03 eV for N, in equilibrium with N₂ gas at 1000 K and 1 bar and solid Mg₃N₂ from the Materials Project.", "In that growth, with the Fermi level at the valence-band top, the formation energies, in the order in which the donors would pin it, are −0.42 eV for the N vacancy (2+, spin 1/2), −0.51 eV for the N vacancy (3+), 0.19 eV for interstitial Mg (2+), 1.55 eV for Ca on N (5+), 1.26 eV for Ca on N (4+, spin 1/2), 0.48 eV for the N vacancy (+), 1.88 eV for interstitial N (3+), 1.66 eV for interstitial N (2+, spin 1/2), 1.66 eV for interstitial Ca (2+), 3.53 eV for N on Mg (3+), 3.60 eV for Mg on N (3+), 3.98 eV for Ca on N (3+), 1.81 eV for interstitial N (+, spin 1), 4.56 eV for N on Mg (2+, spin 1/2), 5.08 eV for Mg on N (2+, spin 1/2), 5.96 eV for Ca on N (2+, spin 1/2), 4.04 eV for N on Mg (+), 5.61 eV for N on Ca (+), 7.03 eV for Mg on N (+, spin 1) and 8.24 eV for Ca on N (+, spin 1). Where a defect costs more at a greater charge, by these energies it never takes that charge with the Fermi level in the gap. Around the N vacancy (2+, spin 1/2), its 4 nearest Mg (at first 2.11 to 2.26 Å away) move about 0.2 Å outwards.", "n-type limit: 0.28 eV, counted from the conduction-band bottom into the gap. With the Fermi level there, the Mg vacancy (2−) costs nothing. This is in the growth that favours n-type doping most, with chemical potentials, counted from the elements at 0 K, of −0.32 eV for Ca, −0.03 eV for Mg and −2.25 eV for N, in equilibrium with solid Mg₃N₂ from the Materials Project and solid CaMg₂ from the Materials Project.", "In that growth, with the Fermi level at the conduction-band bottom, the formation energies, in the order in which the acceptors would pin it, are −0.56 eV for the Mg vacancy (2−), 0.30 eV for the Ca vacancy (2−), 2.89 eV for interstitial N (3−), 3.05 eV for N on Ca (3−), 3.15 eV for N on Mg (3−), 5.78 eV for N on Ca (5−), 5.82 eV for N on Ca (4−, spin 1/2), 1.68 eV for the Mg vacancy (−, spin 1/2), 3.65 eV for interstitial N (2−, spin 1/2), 3.69 eV for N on Mg (2−, spin 1/2), 3.97 eV for N on Ca (2−, spin 1/2), 8.46 eV for Mg on N (3−), 2.87 eV for the N vacancy (−), 3.09 eV for interstitial N (−), 7.67 eV for Mg on N (2−, spin 1/2), 4.72 eV for N on Mg (−, spin 1), 5.60 eV for N on Ca (−, spin 1), 7.29 eV for Mg on N (−, spin 1) and 9.35 eV for Ca on N (−). Where a defect costs more at a greater charge, by these energies it never takes that charge with the Fermi level in the gap. Around the Mg vacancy (2−), its 4 nearest N (at first 2.11 to 2.26 Å away) move about 0.2 Å outwards.", "HSE06 often falls short in a gap this wide. DD-RSH-CAM, a hybrid whose exact exchange follows the crystal's screening in r²SCAN, puts the band edges 3.7 eV apart, by our DFT code and without spin–orbit coupling. With its edges in place of HSE06's, the same defects would give a p-type limit of 0.59 eV and an n-type limit of 0.33 eV. In our tests on four oxides and nitrides, published n-type limits lay within about 0.2 eV of DD-RSH-CAM's, and three p-type ones between the two hybrids'.", "N on Ca (3+), N on Ca (2+), Mg on N (5+) and Mg on N (4+) are left out, since each doesn't hold that charge here, and takes electrons from the valence band or from distant atoms. The N vacancy (3−), the N vacancy (2−), N on Mg (5−), N on Mg (4−), Ca on N (3−) and Ca on N (2−) are left out, since each doesn't hold that charge here, and gives electrons to the conduction band or to distant atoms. Whether a defect holds a charge was tested only in PBEsol or r²SCAN, so a state that is left out might be held with the Fermi level between r²SCAN's band edge and HSE06's. The p-type limit lies beyond r²SCAN's own band edge, so such a state could pin the Fermi level sooner. A hole or an electron in a wide orbital that is made of a band's own states is taken to move with that band's edge from r²SCAN to HSE06. The formation energies above include that change, which is −0.09 eV for the N vacancy (−)."]}, "run_times": {"this_property": ["Our DFT code, r²SCAN single point (5 atoms, 196 k-points): 4 s on 4 vCPUs (AMD EPYC).", "Our DFT code, HSE06 single point with band energies (5 atoms, 196 k-points, bands at 2 k-points): 14 s on 16 vCPUs (AMD EPYC).", "Our DFT code, r²SCAN single point with band energies (5 atoms, 320 k-points, bands at 4 k-points): 5 s on 4 vCPUs (AMD EPYC).", "Our DFT code, r²SCAN DFPT Γ-point phonons, permittivity and Born charges with their ground state (5 atoms, 288 k-points, further k-points of its own for the field's response): 13 s on 16 vCPUs (AMD EPYC).", "pydefect, finite-size charge corrections, 145 runs: 2 to 5 s each on 4 vCPUs (AMD EPYC), summing to 6.7 min.", "Our DFT code, r²SCAN DFPT permittivity and Born charges with their ground state (5 atoms, 288 k-points, further k-points of its own for the field's response): 12 s on 4 vCPUs (AMD EPYC).", "Our DFT code, RPA@r²SCAN dielectric matrix at one q-point with its ground state (5 atoms, 9 k-points, 587 empty bands, 150 eV screening cutoff): 5 s on 4 vCPUs (AMD EPYC).", "Our DFT code, DD-RSH-CAM single point (5 atoms, 196 k-points): 7 s on 16 vCPUs (AMD EPYC).", "Our DFT code, DD-RSH-CAM's screened stand-in single point with band energies (5 atoms, 196 k-points, bands at 2 k-points): 41 s on 16 vCPUs (AMD EPYC).", "Its runs, timed or not, include those on the perfect crystal, and any on an element, but not those behind its hull of competing phases."]}}